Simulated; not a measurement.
{"formula": "RbTl2TaSe4", "space_group": "I-42m", "property": "refractive index and optical absorption", "method": {"name": "r²SCAN+rVV10 by independent particles, moved to HSE06's gap, without excitons, local fields, phonons or spin–orbit coupling", "program": "dft", "known_error": "In our tests on 54 crystals with direct gaps over 1.2 eV, it missed the refractive index measured below the gap by 3% on average, while Abbe numbers were about a quarter too high, and absorption near the edge was often only half the measured."}, "notes": ["If p, d or f levels of Tl form a band edge, spin–orbit coupling mixes them, which can brighten a weak or forbidden transition, though not one that parity forbids, and can shrink the spread between polarisations.", "The onsets share the error of HSE06's gap. In our tests on 56 compounds of Tl, Pb or Bi, HSE06 without spin–orbit coupling missed the measured gap by 0.5 eV on average, and was usually too wide.", "Coordinates of k are in the reciprocal axes of the conventional cell.", "The remaining notes are on the crystal's structure and ground state.", "The gap in r²SCAN+rVV10 is typically 20 to 30% too narrow, by our tests.", "With spin–orbit coupling a gap in r²SCAN+rVV10 is usually too narrow, so it needn't be nearer the real one than the gap without."], "caution": "Some of these results are doubtful; see the notes after them.", "values": {"refractive_index_at_long_wavelengths": 2.51, "electronic_permittivity": 6.32, "refractive_index_at_589_nm": 2.74, "refractive_index_at_589_nm_by_polarisation": {"across c": 2.83, "along c": 2.54}, "birefringence_at_long_wavelengths": 0.218, "birefringence_at_589_nm": 0.285, "abbe_number": 8.2, "onset_of_direct_absorption_at_1_per_μm_eV": 3.11, "onset_above_band_gap_eV": 0.21, "onset_of_direct_absorption_at_10_per_μm_eV": 3.31, "direct_absorption_at_589_nm_per_μm": 0, "efficiency_of_an_ideal_solar_cell_0.5_μm_thick_by_direct_absorption_percent": 3.4}, "structure": {"cell": {"a": 7.869, "c": 8.208}, "sites": [["Rb", "2a", 0, 0, 0], ["Tl", "4c", 0, 0.5, 0], ["Ta", "2b", 0, 0, 0.5], ["Se", "8i", 0.1799, 0.1799, 0.3381]], "relaxed_in": "r²SCAN+rVV10", "starting_structure": "a calculated one from the Open Quantum Materials Database"}, "ground_state": {"method": "r²SCAN+rVV10", "program": "dft", "energy_above_hull_meV_per_atom": 6, "magnetic_order": "none"}, "notes_on_the_results": {"notes": ["Every transition is moved up by 0.46 eV, which makes the least direct gap 2.99 eV, as in HSE06. The band gap in HSE06 is 2.90 eV, and without phonons nothing is absorbed between the two.", "The transition across r²SCAN+rVV10's least direct gap, at the zone-boundary point k = (0.5, 0.5, 0), is weak: its Kane energy 2|p|²/m is 0.59 eV, as a mean over polarisations (0.88 across c and 0.00 along c). That is summed over the 2 transitions within about 0.03 eV of the lowest. The first transition at that point whose mean Kane energy is 1 eV or more lies 0.47 eV higher.", "Some polarisation reaches 1 per μm at 3.07 eV, and at 3.23 eV all of them do, a spread of 0.17 eV. By axis, it is first reached at 3.07 eV across c and 3.23 eV along c.", "Up to 10 eV, the mean ε₂, smoothed by 0.1 eV, has peaks of 12 at 3.9 eV, 9.8 at 4.6 eV and 7.0 at 6.2 eV.", "Sunlight (AM1.5G) offers 2.5 mA/cm² above the band gap of 2.90 eV, of which a film 500 nm thick on a mirror, with no reflection at its front, absorbs 1.4 by direct transitions. With only the radiative loss of a perfect absorber with that gap, a film's efficiency would be 3.4%.", "Spin–orbit coupling, which is left out, narrows the least direct gap by 0.23 eV, and may move the onsets by as much."]}, "run_times": {"this_property": ["HSE06 single point with band energies (8 atoms, 32 k-points, bands at 1 k-point): 36 s on 16 vCPUs (Intel Xeon).", "r²SCAN+rVV10 single point with independent-particle optics (8 atoms, 4×4×4 k-mesh, 106 bands, k·p interpolation between the k-points): 76 s on 4 vCPUs (Intel Xeon).", "r²SCAN+rVV10 single point with independent-particle optics (8 atoms, 4×4×4 k-mesh, 1 k-point for the optics, 24 empty bands): 26 s on 4 vCPUs (Intel Xeon).", "Together these used 16 vCPU-minutes."]}}